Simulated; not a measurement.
{"formula": "Rb2CuTaSe4", "space_group": "Fddd", "property": "point defect", "of": {"defect": "Rb vacancy"}, "method": {"name": "HSE06 supercell at one k-point, with the atoms held where r²SCAN+rVV10 left them after a search in PBEsol, and corrected for its size", "program": "VASP 6.6.1, with our DFT code for the band gap and the permittivities, and pydefect 0.10.1 for the correction", "known_error": "This sort of defect wasn't checked systematically, but donors' levels deeper than 0.1 eV were 0.3 eV from measured ones on average, and anion vacancies' 0.5 eV; it binds localised holes less deeply than our study in r²SCAN, by up to 2 eV in the widest gaps."}, "notes": ["Charges from +1 to −1 were calculated, in a supercell of 48 atoms whose images lie 11.0 Å apart. There, at one mean-value k-point, away from Γ, VASP relaxed five defect structures with PBEsol, and then, with r²SCAN+rVV10, the best at each charge that the defect held. A relaxation stops, often at its first step in the second functional, once it is predicted to gain under 4 meV more in the first or 8 meV in the second, and that gain is counted. One that runs out of steps may have up to 50 meV left. The size correction (after Kumagai and Oba) uses a static permittivity of 6.3 to 7.5 by axis.", "The remaining notes are on the crystal's structure and ground state.", "r²SCAN+rVV10 puts Cu's and Ag's filled d levels too high, so such a compound's gap is typically 0.6 to 1.1 eV too narrow, and can close."], "caution": "Some of these results are doubtful; see the notes after them.", "values": {"host_band_gap_eV": 2.91, "stable_charges": [0, -1], "further_charges_may_be_stable": true, "transition_levels": [{"charges": "0/-1", "above_valence_band_eV": null, "below_conduction_band_eV": null}]}, "structure": {"origin_choice": 2, "cell": {"a": 5.737, "b": 13.816, "c": 24.436}, "sites": [["Rb", "16g", 0.125, 0.125, 0.4457], ["Cu", "8a", 0.125, 0.125, 0.125], ["Ta", "8b", 0.125, 0.125, 0.625], ["Se", "32h", 0.1198, 0.2747, 0.9314]], "relaxed_in": "r²SCAN+rVV10", "starting_structure": "a measured one from the Crystallography Open Database"}, "ground_state": {"method": "r²SCAN+rVV10", "program": "our DFT code", "energy_above_hull_meV_per_atom": 0, "magnetic_order": "none"}, "notes_on_the_results": {"notes": ["VASP then ran HSE06 on two of the defect's structures and on the perfect cell, with the atoms held. Those are the states that were stable in r²SCAN or might become so, and the hybrid hasn't tested any other charge. The valence-band top is the perfect cell's highest level, moved by r²SCAN's step from its k-point to the true top, and the gap of 2.9 eV is HSE06's by our DFT code. These values leave out spin–orbit coupling, which narrows the ground state's gap by 0.04 eV.", "A carrier is widely spread in the hybrid. In so small a cell its exchange with itself and the size correction then make its level too deep, so that isn't settled. In our tests such acceptors came out 0.15 to 0.35 eV deeper than measured.", "As the Fermi level rises through the gap, the defect's charge goes from 0 to −1. (0/−1) isn't settled, and came out 0.35 eV above the valence-band top and 2.56 eV below the conduction-band bottom. No positive state was found to be stable in the gap (but no starting structure put a second hole into the first one's distortion).", "Counting from the valence-band top, the study from r²SCAN+rVV10's energies, in the same gap, has (0/−1) at 0.64 eV. That study's energy at a charge of 0 isn't plain r²SCAN's, whose self-interaction tends to spread a carrier. The trapped hole's energy is taken from its orbital, as calculated in the same structure without that carrier.", "At a charge of −1, its 8 nearest Se (at first 3.53 to 3.73 Å away) move by up to 0.2 Å outwards, its 2 nearest Cu (at first 4.12 Å away) move about 0.1 Å outwards, and its 2 nearest Ta (at first 4.12 Å away) move about 0.05 Å outwards. At a charge of 0, with one unpaired electron and 31% of the atoms' spin on one Cu, its 8 nearest Se (at first 3.53 to 3.73 Å away) move by up to 0.3 Å outwards and 0.1 Å inwards, its 2 nearest Cu (at first 4.12 Å away) move about 0.1 Å outwards, and its 2 nearest Ta (at first 4.12 Å away) move about 0.05 Å outwards.", "At a charge of 0 a carrier has a wide orbital, which in so small a cell gains up to 0.09 eV too much by exchange with itself, so it may be bound that much less. With self-interaction taken out, the study in r²SCAN traps a hole 0.64 eV from the valence-band top, at a charge of 0. Methods can differ by half an eV or more on such a carrier, even on one structure.", "HSE06 often makes so wide a gap too narrow, by a few tenths of an eV or, in the widest, by over 2 eV, so levels may lie further from one edge or both than is given, and one just inside the true gap may be missed."]}, "run_times": {"this_property": ["Our DFT code, r²SCAN single point, 2 runs (16 atoms): 17 s (20 k-points) and 29 s (80 k-points) on 4 vCPUs (AMD EPYC).", "Our DFT code, r²SCAN single point with band energies, 2 runs (16 atoms, 20 k-points): 12 s (bands at 27 k-points) and 17 s (bands at 64 k-points) on 16 vCPUs (AMD EPYC).", "Our DFT code, HSE06 single point with band energies (16 atoms, 24 k-points, bands at 4 k-points): 3.4 min on 16 vCPUs (Intel Xeon).", "Our DFT code, r²SCAN single point with band energies (16 atoms, 75 k-points, bands at 4 k-points): 32 s on 4 vCPUs (Intel Xeon).", "Our DFT code, r²SCAN DFPT Γ-point phonons, permittivity and Born charges with their ground state (16 atoms, 40 k-points, further k-points of its own for the field's response): 76 s on 16 vCPUs (Intel Xeon).", "pydefect, finite-size charge corrections, 15 runs: 2 to 3 s each on 4 vCPUs (AMD EPYC), summing to 42 s.", "Its runs, timed or not, include those on the perfect crystal, and the semilocal search for the defect's structures."]}}